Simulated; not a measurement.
{"material": "amorphous Ta₀.₇Lu₀.₃O₂.₂ on SiGe", "family": "amorphous insulators on silicon, germanium and other cubic channels", "design": {"channel": "SiGe", "host": "Ta", "guest": "Lu", "share": 0.3, "nitrogen": 0}, "what": "one periodic stack of amorphous Ta₀.₇Lu₀.₃O₂.₂ and SiGe(001), with two interfaces", "formula": "Lu11Ta25Ge44O95Si44", "method": "A stack is periodic, with two abrupt interfaces on SiGe(001), and has no native oxide, interlayer, hydrogen or fixed charge. The insulator has just enough extra anions to take the electrons of the faces' cut bonds. The channel is an unstrained, ordered cell of eight atoms, and not a random alloy. The insulator was melted and quenched between the faces by the learned potential PET-MAD, with every mass set to 25 u, under restraints that keep the channel whole, its back bonds free of anions, the anions apart and the film unpolarised. Then r²SCAN relaxed it for up to about eight steps at one k-point, with the channel's inner planes held, and lined up the two sides by the potentials at their atoms. The insulator's edges are medians over 5 cells of the glass alone, which PET-MAD quenched and r²SCAN relaxed. They are from PBE0 with 1/ε∞ of exact exchange, in one snapshot of PET-MAD's zero-point and 300 K vibrations. The channel's edges are HSE06's at r²SCAN's lattice, with the valence edge raised as spin–orbit coupling raises r²SCAN's. The code is our DFT code, but for the channel's lattice and spin–orbit shift and the glass's ε∞, which are VASP's.", "check_against_measurements": {"summary": "This method failed its check, against internal photoemission from one group on 12 channels and photoemission from seven groups on silicon. Between channels, a change in the insulator's conduction edge over the channel's valence edge was 0.68 eV off (root mean square), where 0.5 was allowed and predicting no change gives 0.70. A change of insulator was 0.69 eV off for electrons, against 0.64, and 0.87 for holes, against 0.92. Without silica, both were about twice as far off as predicting no change. Against internal photoemission, the conduction edges of insulators other than silica lay 0.5 eV too low on silicon, on average, and 0.5 eV too high on germanium. Barriers for holes were 0.7 eV too high on average, and Al₂O₃'s and HfO₂'s on silicon 0.9 to 2.3 eV too high. Nine of the alloy channels weren't compared, SiGe among them. The channel's gap, which the barrier for electrons subtracts, is unchecked, as are the density, the permittivity and the bonds.", "properties": {}}, "caveats": ["The potential feels no long-range field, and it sets where the ions near the interface end up, and so the interface's dipole. Melting eight pairs again in r²SCAN moved their mean barriers by up to 0.7 eV, and the standard errors leave that out.", "A stack has a gap if r²SCAN gives it over 0.3 eV at its one k-point. The others are averaged in, and the mean is unsound if they are the majority.", "By our own rule, a cell is partly crystallised if its cations' strongest Bragg peak is over half a perfect crystal's. Glassy ones have 0.15 to 0.4 of it, and some lie between.", "The hybrid's gaps of these glasses can miss those of real films by about 2 eV either way. Silica's is 9.9 eV against a measured 8.9 (Afanas'ev and Stesmans, 2000)."], "this_stack": {"electron_barrier_ev": 1.295, "hole_barrier_ev": 3.421, "r2scan_gap_at_one_k_point_ev": 0.845}, "mean_of_all_stacks": {"electron_barrier_ev": 1.178, "hole_barrier_ev": 3.538, "percent_with_a_gap": 100.0}, "partly_crystallised": false, "strongest_bragg_peak_of_the_cations": 0.194, "mean_atom_of_the_channel_faces": {"bonds_to_insulator_anions": 2.062, "bonds_to_insulator_cations": 0.0, "bonds_along_the_face": 0.0, "share_with_under_four_bonds": 0.062}, "largest_force_left_ev_angstrom": 0.439, "quench_ps": 13.8, "structure_from_learned_potential": {"lattice_angstrom": [[11.106, 0.0, 0.0], [0.0, 11.106, 0.0], [0.0, 0.0, 31.782]], "sites_fractional": [["Si", 0.021, 0.0175, 0.4392], ["Ge", 0.2363, 0.2364, 0.4513], ["Si", 0.9938, 0.4839, 0.4443], ["Ge", 0.2777, 0.772, 0.4261], ["Si", 0.4766, 0.9882, 0.4314], ["Ge", 0.7829, 0.276, 0.4363], ["Si", 0.5177, 0.5184, 0.4335], ["Ge", 0.7272, 0.7268, 0.44], ["Si", 0.1265, 0.3717, 0.3979], ["Ge", 0.3679, 0.1379, 0.3942], ["Si", 0.1194, 0.8825, 0.3918], ["Ge", 0.3881, 0.6227, 0.3869], ["Si", 0.6282, 0.3786, 0.3931], ["Ge", 0.8894, 0.1266, 0.3931], ["Si", 0.6251, 0.8779, 0.394], ["Ge", 0.8849, 0.6215, 0.3974], ["Si", 0.0088, 0.2546, 0.35], ["Ge", 0.2486, 0.0056, 0.3492], ["Si", 0.0012, 0.7493, 0.351], ["Ge", 0.2444, 0.4973, 0.3508], ["Si", 0.5042, 0.2508, 0.3508], ["Ge", 0.7512, 0.0039, 0.3511], ["Si", 0.51, 0.7552, 0.3477], ["Ge", 0.7525, 0.5048, 0.3502], ["Si", 0.1223, 0.125, 0.3058], ["Ge", 0.3778, 0.375, 0.3058], ["Si", 0.1223, 0.625, 0.3058], ["Ge", 0.3778, 0.875, 0.3058], ["Si", 0.6223, 0.125, 0.3058], ["Ge", 0.8778, 0.375, 0.3058], ["Si", 0.6223, 0.625, 0.3058], ["Ge", 0.8778, 0.875, 0.3058], ["Si", 0.0027, 0.0, 0.2621], ["Ge", 0.2472, 0.25, 0.2621], ["Si", 0.0027, 0.5, 0.2621], ["Ge", 0.2472, 0.75, 0.2621], ["Si", 0.5027, 0.0, 0.2621], ["Ge", 0.7472, 0.25, 0.2621], ["Si", 0.5027, 0.5, 0.2621], ["Ge", 0.7472, 0.75, 0.2621], ["Si", 0.1223, 0.375, 0.2184], ["Ge", 0.3778, 0.125, 0.2184], ["Si", 0.1223, 0.875, 0.2184], ["Ge", 0.3778, 0.625, 0.2184], ["Si", 0.6223, 0.375, 0.2184], ["Ge", 0.8778, 0.125, 0.2184], ["Si", 0.6223, 0.875, 0.2184], ["Ge", 0.8778, 0.625, 0.2184], ["Si", 0.0027, 0.25, 0.1747], ["Ge", 0.2472, 0.0, 0.1747], ["Si", 0.0027, 0.75, 0.1747], ["Ge", 0.2472, 0.5, 0.1747], ["Si", 0.5027, 0.25, 0.1747], ["Ge", 0.7472, 0.0, 0.1747], ["Si", 0.5027, 0.75, 0.1747], ["Ge", 0.7472, 0.5, 0.1747], ["Si", 0.1223, 0.125, 0.131], ["Ge", 0.3778, 0.375, 0.131], ["Si", 0.1223, 0.625, 0.131], ["Ge", 0.3778, 0.875, 0.131], ["Si", 0.6223, 0.125, 0.131], ["Ge", 0.8778, 0.375, 0.131], ["Si", 0.6223, 0.625, 0.131], ["Ge", 0.8778, 0.875, 0.131], ["Si", 0.0073, 0.9947, 0.0857], ["Ge", 0.2483, 0.2503, 0.0867], ["Si", 0.0052, 0.4998, 0.0866], ["Ge", 0.249, 0.7453, 0.0859], ["Si", 0.504, 0.999, 0.0886], ["Ge", 0.7556, 0.2427, 0.088], ["Si", 0.5055, 0.4989, 0.0849], ["Ge", 0.7528, 0.7429, 0.0849], ["Si", 0.1262, 0.3768, 0.043], ["Ge", 0.3841, 0.1271, 0.0455], ["Si", 0.1222, 0.8649, 0.0404], ["Ge", 0.3819, 0.6266, 0.0404], ["Si", 0.6334, 0.3659, 0.0445], ["Ge", 0.8913, 0.1253, 0.0423], ["Si", 0.6196, 0.8701, 0.0458], ["Ge", 0.8867, 0.6174, 0.0384], ["Si", 0.9981, 0.2675, 0.9982], ["Ge", 0.2684, 0.9881, 0.0024], ["Si", 0.0379, 0.7114, 0.9937], ["Ge", 0.2495, 0.5016, 0.9955], ["Si", 0.5387, 0.2177, 0.0034], ["Ge", 0.7381, 0.0076, 0.0053], ["Si", 0.4943, 0.7659, 0.998], ["Ge", 0.778, 0.459, 0.9964], ["O", 0.7864, 0.1848, 0.7661], ["O", 0.1931, 0.4615, 0.7039], ["O", 0.1402, 0.6156, 0.9797], ["Ta", 0.4877, 0.978, 0.6589], ["O", 0.8874, 0.3872, 0.4566], ["Lu", 0.5265, 0.244, 0.7182], ["Ta", 0.9059, 0.889, 0.9191], ["O", 0.3685, 0.9149, 0.6206], ["O", 0.9468, 0.0449, 0.8147], ["O", 0.8438, 0.522, 0.623], ["O", 0.1884, 0.0214, 0.8688], ["Lu", 0.4163, 0.9471, 0.9205], ["O", 0.1712, 0.6736, 0.8391], ["Lu", 0.642, 0.7952, 0.8474], ["O", 0.4367, 0.4539, 0.4675], ["O", 0.0021, 0.0177, 0.9232], ["O", 0.5701, 0.9634, 0.874], ["Ta", 0.6326, 0.1073, 0.5172], ["Lu", 0.6673, 0.4128, 0.8684], ["O", 0.141, 0.0169, 0.6307], ["O", 0.5186, 0.2562, 0.5309], ["O", 0.1359, 0.2082, 0.6907], ["O", 0.6443, 0.3512, 0.6105], ["O", 0.2544, 0.2628, 0.8969], ["O", 0.546, 0.0573, 0.7173], ["Ta", 0.1452, 0.0363, 0.6872], ["O", 0.0002, 0.575, 0.778], ["O", 0.8909, 0.3518, 0.98], ["O", 0.819, 0.0543, 0.6851], ["O", 0.9061, 0.3627, 0.698], ["O", 0.7609, 0.7539, 0.4935], ["O", 0.818, 0.7066, 0.823], ["Ta", 0.548, 0.5007, 0.6179], ["O", 0.4015, 0.5176, 0.6497], ["Lu", 0.6469, 0.6868, 0.6919], ["Lu", 0.8084, 0.0503, 0.6152], ["O", 0.7009, 0.5898, 0.7524], ["O", 0.6284, 0.9572, 0.6323], ["O", 0.6856, 0.1523, 0.5749], ["O", 0.0443, 0.6857, 0.6159], ["O", 0.7268, 0.9236, 0.8009], ["O", 0.2806, 0.7254, 0.6712], ["Ta", 0.8831, 0.6906, 0.6241], ["Ta", 0.5931, 0.6075, 0.9369], ["O", 0.4783, 0.1586, 0.6486], ["Ta", 0.8772, 0.1978, 0.7194], ["O", 0.7878, 0.9326, 0.9587], ["O", 0.0585, 0.5537, 0.4819], ["O", 0.02, 0.2236, 0.8734], ["Ta", 0.6084, 0.9424, 0.7574], ["O", 0.8078, 0.754, 0.5734], ["Lu", 0.9046, 0.2315, 0.8197], ["O", 0.6046, 0.6675, 0.6201], ["O", 0.8206, 0.4313, 0.8227], ["O", 0.0187, 0.8427, 0.8607], ["O", 0.6033, 0.6383, 0.9957], ["O", 0.0133, 0.7566, 0.5277], ["O", 0.7066, 0.2632, 0.6922], ["O", 0.9326, 0.8382, 0.7606], ["O", 0.6082, 0.5695, 0.8291], ["Ta", 0.373, 0.9186, 0.5543], ["O", 0.6905, 0.6838, 0.8995], ["O", 0.7316, 0.2038, 0.4829], ["O", 0.335, 0.8258, 0.879], ["Ta", 0.4035, 0.3253, 0.913], ["O", 0.5048, 0.3093, 0.8601], ["O", 0.7178, 0.4784, 0.9438], ["O", 0.3295, 0.2668, 0.738], ["Ta", 0.7934, 0.3707, 0.6521], ["O", 0.8866, 0.8765, 0.6408], ["Ta", 0.5266, 0.2209, 0.5917], ["O", 0.6119, 0.6163, 0.4533], ["Ta", 0.1617, 0.6641, 0.5226], ["Ta", 0.8989, 0.8978, 0.7012], ["Lu", 0.1741, 0.824, 0.6257], ["O", 0.7187, 0.2135, 0.8592], ["O", 0.5488, 0.3787, 0.7673], ["O", 0.4803, 0.0597, 0.5659], ["O", 0.4256, 0.3597, 0.5958], ["O", 0.4626, 0.6132, 0.7255], ["O", 0.2311, 0.6651, 0.7464], ["Ta", 0.1972, 0.8582, 0.8488], ["Ta", 0.9005, 0.8909, 0.8157], ["O", 0.9445, 0.9463, 0.4744], ["O", 0.724, 0.8657, 0.7219], ["O", 0.8019, 0.8921, 0.8724], ["O", 0.9945, 0.0486, 0.7221], ["O", 0.1725, 0.4051, 0.7909], ["O", 0.7208, 0.9662, 0.5235], ["Ta", 0.8358, 0.5728, 0.7904], ["O", 0.9782, 0.7604, 0.9501], ["O", 0.4993, 0.7593, 0.9442], ["O", 0.5296, 0.049, 0.4733], ["O", 0.2464, 0.716, 0.4768], ["O", 0.4885, 0.818, 0.5315], ["O", 0.3952, 0.8885, 0.9896], ["O", 0.0134, 0.255, 0.7604], ["O", 0.6278, 0.1129, 0.9848], ["O", 0.2388, 0.8868, 0.7941], ["Ta", 0.5696, 0.1293, 0.855], ["O", 0.3063, 0.4389, 0.9485], ["O", 0.5035, 0.8439, 0.6996], ["O", 0.5415, 0.537, 0.5568], ["O", 0.8413, 0.7024, 0.6832], ["O", 0.5109, 0.826, 0.7831], ["O", 0.2847, 0.9888, 0.516], ["O", 0.9236, 0.9797, 0.5655], ["Lu", 0.3389, 0.8307, 0.741], ["O", 0.2413, 0.7793, 0.5627], ["Ta", 0.1732, 0.3171, 0.7363], ["Ta", 0.8837, 0.8696, 0.526], ["Lu", 0.6291, 0.709, 0.5484], ["O", 0.5482, 0.0876, 0.7984], ["O", 0.0755, 0.8673, 0.6897], ["Ta", 0.1273, 0.1458, 0.9068], ["O", 0.2518, 0.0316, 0.9489], ["O", 0.1152, 0.1198, 0.4517], ["O", 0.2406, 0.5285, 0.5417], ["O", 0.5058, 0.4867, 0.9069], ["O", 0.8614, 0.2409, 0.6258], ["O", 0.3885, 0.8771, 0.4412], ["O", 0.0822, 0.2118, 0.9625], ["O", 0.6416, 0.4925, 0.67], ["Lu", 0.4002, 0.422, 0.5304], ["Ta", 0.3142, 0.5809, 0.6943], ["O", 0.3019, 0.9875, 0.703], ["Ta", 0.1811, 0.5742, 0.7935], ["Ta", 0.5224, 0.5344, 0.7794], ["O", 0.4865, 0.287, 0.9627], ["O", 0.3641, 0.5473, 0.799], ["O", 0.45, 0.1378, 0.9012]]}, "structure_after_r2scan": {"lattice_angstrom": [[11.106, 0.0, 0.0], [0.0, 11.106, 0.0], [0.0, 0.0, 31.782]], "sites_fractional": [["Si", 0.0091, 0.0121, 0.44], ["Ge", 0.2419, 0.1646, 0.4815], ["Si", 0.9948, 0.4735, 0.4427], ["Ge", 0.276, 0.7764, 0.4249], ["Si", 0.4715, 0.9907, 0.4328], ["Ge", 0.7769, 0.2765, 0.4369], ["Si", 0.512, 0.5202, 0.4342], ["Ge", 0.7169, 0.7282, 0.4391], ["Si", 0.132, 0.3661, 0.3948], ["Ge", 0.357, 0.1471, 0.3949], ["Si", 0.1156, 0.8823, 0.3929], ["Ge", 0.3845, 0.6248, 0.3873], ["Si", 0.6242, 0.3793, 0.3948], ["Ge", 0.8829, 0.1266, 0.3945], ["Si", 0.6191, 0.8806, 0.3929], ["Ge", 0.8828, 0.6194, 0.3973], ["Si", 0.0063, 0.2515, 0.3502], ["Ge", 0.2471, 0.0054, 0.3499], ["Si", 0.0007, 0.7489, 0.3509], ["Ge", 0.2443, 0.4974, 0.3496], ["Si", 0.5023, 0.2503, 0.3513], ["Ge", 0.7498, 0.0032, 0.3506], ["Si", 0.507, 0.7541, 0.3473], ["Ge", 0.75, 0.5016, 0.3505], ["Si", 0.1223, 0.125, 0.3058], ["Ge", 0.3778, 0.375, 0.3058], ["Si", 0.1223, 0.625, 0.3058], ["Ge", 0.3778, 0.875, 0.3058], ["Si", 0.6223, 0.125, 0.3058], ["Ge", 0.8778, 0.375, 0.3058], ["Si", 0.6223, 0.625, 0.3058], ["Ge", 0.8778, 0.875, 0.3058], ["Si", 0.0027, 0.0, 0.2621], ["Ge", 0.2472, 0.25, 0.2621], ["Si", 0.0027, 0.5, 0.2621], ["Ge", 0.2472, 0.75, 0.2621], ["Si", 0.5027, 0.0, 0.2621], ["Ge", 0.7472, 0.25, 0.2621], ["Si", 0.5027, 0.5, 0.2621], ["Ge", 0.7472, 0.75, 0.2621], ["Si", 0.1223, 0.375, 0.2184], ["Ge", 0.3778, 0.125, 0.2184], ["Si", 0.1223, 0.875, 0.2184], ["Ge", 0.3778, 0.625, 0.2184], ["Si", 0.6223, 0.375, 0.2184], ["Ge", 0.8778, 0.125, 0.2184], ["Si", 0.6223, 0.875, 0.2184], ["Ge", 0.8778, 0.625, 0.2184], ["Si", 0.0027, 0.25, 0.1747], ["Ge", 0.2472, 0.0, 0.1747], ["Si", 0.0027, 0.75, 0.1747], ["Ge", 0.2472, 0.5, 0.1747], ["Si", 0.5027, 0.25, 0.1747], ["Ge", 0.7472, 0.0, 0.1747], ["Si", 0.5027, 0.75, 0.1747], ["Ge", 0.7472, 0.5, 0.1747], ["Si", 0.1223, 0.125, 0.131], ["Ge", 0.3778, 0.375, 0.131], ["Si", 0.1223, 0.625, 0.131], ["Ge", 0.3778, 0.875, 0.131], ["Si", 0.6223, 0.125, 0.131], ["Ge", 0.8778, 0.375, 0.131], ["Si", 0.6223, 0.625, 0.131], ["Ge", 0.8778, 0.875, 0.131], ["Si", 0.006, 0.9953, 0.0859], ["Ge", 0.2482, 0.2502, 0.0875], ["Si", 0.0039, 0.5012, 0.0873], ["Ge", 0.2484, 0.7458, 0.0862], ["Si", 0.501, 0.0007, 0.0888], ["Ge", 0.7545, 0.2431, 0.0884], ["Si", 0.5019, 0.5029, 0.0852], ["Ge", 0.7495, 0.7468, 0.0856], ["Si", 0.1246, 0.376, 0.0443], ["Ge", 0.38, 0.1264, 0.0447], ["Si", 0.122, 0.8665, 0.0406], ["Ge", 0.3813, 0.6322, 0.0388], ["Si", 0.6281, 0.3675, 0.0463], ["Ge", 0.8889, 0.1246, 0.0421], ["Si", 0.6154, 0.8727, 0.0457], ["Ge", 0.8837, 0.6233, 0.0402], ["Si", 0.9935, 0.2703, 0.0002], ["Ge", 0.2662, 0.9863, 0.0013], ["Si", 0.034, 0.7154, 0.9957], ["Ge", 0.2417, 0.5037, 0.9977], ["Si", 0.5346, 0.2209, 0.0047], ["Ge", 0.7331, 0.01, 0.0061], ["Si", 0.4968, 0.7713, 0.9956], ["Ge", 0.7761, 0.4636, 0.0026], ["O", 0.7433, 0.1312, 0.7597], ["O", 0.169, 0.4812, 0.7066], ["O", 0.1333, 0.6175, 0.9812], ["Ta", 0.4527, 0.9848, 0.6537], ["O", 0.8882, 0.3811, 0.4571], ["Lu", 0.4821, 0.2352, 0.7273], ["Ta", 0.8956, 0.8875, 0.9194], ["O", 0.3282, 0.9343, 0.6132], ["O", 0.9183, 0.0448, 0.8179], ["O", 0.8142, 0.5167, 0.6283], ["O", 0.1712, 0.028, 0.8682], ["Lu", 0.4052, 0.949, 0.9181], ["O", 0.1472, 0.6902, 0.8265], ["Lu", 0.6191, 0.7901, 0.8438], ["O", 0.4281, 0.4591, 0.4684], ["O", 0.9837, 0.0236, 0.9213], ["O", 0.5492, 0.9741, 0.8675], ["Ta", 0.6217, 0.1189, 0.5195], ["Lu", 0.6265, 0.4479, 0.8546], ["O", 0.1055, 0.0447, 0.6262], ["O", 0.5065, 0.2646, 0.5318], ["O", 0.1006, 0.2274, 0.6888], ["O", 0.6166, 0.3587, 0.6165], ["O", 0.2415, 0.2607, 0.8977], ["O", 0.5019, 0.0441, 0.716], ["Ta", 0.1105, 0.0543, 0.6827], ["O", 0.9747, 0.6001, 0.7631], ["O", 0.8866, 0.3581, 0.9844], ["O", 0.7834, 0.0507, 0.6811], ["O", 0.8328, 0.4039, 0.7163], ["O", 0.74, 0.7711, 0.4924], ["O", 0.7899, 0.7021, 0.8106], ["Ta", 0.5228, 0.5097, 0.6186], ["O", 0.3774, 0.5398, 0.6471], ["Lu", 0.6082, 0.7114, 0.6904], ["Lu", 0.7802, 0.0427, 0.6124], ["O", 0.6537, 0.6058, 0.748], ["O", 0.5966, 0.9666, 0.6286], ["O", 0.6684, 0.1701, 0.5784], ["O", 0.9967, 0.6935, 0.6143], ["O", 0.7114, 0.9285, 0.8057], ["O", 0.2171, 0.7241, 0.6526], ["Ta", 0.8386, 0.6891, 0.6253], ["Ta", 0.5939, 0.6004, 0.9366], ["O", 0.4447, 0.1661, 0.6474], ["Ta", 0.8356, 0.1976, 0.7156], ["O", 0.7781, 0.9327, 0.9586], ["O", 0.0567, 0.5459, 0.4808], ["O", 0.0032, 0.23, 0.8705], ["Ta", 0.6087, 0.9829, 0.7609], ["O", 0.7864, 0.7491, 0.5699], ["Lu", 0.8797, 0.2306, 0.8196], ["O", 0.6062, 0.6699, 0.6187], ["O", 0.7864, 0.4459, 0.8114], ["O", 0.0054, 0.8465, 0.8599], ["O", 0.5999, 0.6483, 0.9949], ["O", 0.9936, 0.7482, 0.5248], ["O", 0.6555, 0.2665, 0.6986], ["O", 0.9109, 0.8547, 0.7587], ["O", 0.5417, 0.5988, 0.8227], ["Ta", 0.3489, 0.9308, 0.5518], ["O", 0.6718, 0.6396, 0.8869], ["O", 0.7242, 0.2085, 0.4852], ["O", 0.3167, 0.8289, 0.8769], ["Ta", 0.3896, 0.3252, 0.9155], ["O", 0.4802, 0.3174, 0.8592], ["O", 0.7204, 0.4925, 0.9508], ["O", 0.2851, 0.2704, 0.7426], ["Ta", 0.7477, 0.3933, 0.6653], ["O", 0.8294, 0.8691, 0.6395], ["Ta", 0.5055, 0.2298, 0.5938], ["O", 0.6036, 0.6195, 0.456], ["Ta", 0.146, 0.6639, 0.5181], ["Ta", 0.8674, 0.9005, 0.6995], ["Lu", 0.1127, 0.8485, 0.6143], ["O", 0.6995, 0.2221, 0.8536], ["O", 0.5188, 0.39, 0.7676], ["O", 0.4615, 0.0688, 0.5645], ["O", 0.4042, 0.3683, 0.5957], ["O", 0.428, 0.6393, 0.7198], ["O", 0.2095, 0.7058, 0.7376], ["Ta", 0.182, 0.8683, 0.846], ["Ta", 0.8811, 0.8871, 0.8161], ["O", 0.9285, 0.9449, 0.4757], ["O", 0.6894, 0.8794, 0.7223], ["O", 0.7868, 0.8619, 0.8743], ["O", 0.9602, 0.0598, 0.7176], ["O", 0.1173, 0.4234, 0.7881], ["O", 0.7169, 0.9829, 0.5334], ["Ta", 0.8098, 0.5745, 0.7738], ["O", 0.9734, 0.7665, 0.952], ["O", 0.5121, 0.7663, 0.9407], ["O", 0.5261, 0.0498, 0.4753], ["O", 0.2414, 0.713, 0.4749], ["O", 0.4676, 0.8288, 0.5348], ["O", 0.3932, 0.8882, 0.9858], ["O", 0.9675, 0.2568, 0.7572], ["O", 0.626, 0.119, 0.9858], ["O", 0.226, 0.9125, 0.7931], ["Ta", 0.5492, 0.1447, 0.8535], ["O", 0.2909, 0.4349, 0.9502], ["O", 0.4526, 0.8376, 0.6841], ["O", 0.5179, 0.545, 0.5572], ["O", 0.8143, 0.7065, 0.6876], ["O", 0.4997, 0.8621, 0.7798], ["O", 0.2724, 0.0249, 0.5106], ["O", 0.9269, 0.9595, 0.5704], ["Lu", 0.3331, 0.8632, 0.7409], ["O", 0.2126, 0.8071, 0.5549], ["Ta", 0.1342, 0.3302, 0.7363], ["Ta", 0.8697, 0.8664, 0.5267], ["Lu", 0.6105, 0.7102, 0.545], ["O", 0.5188, 0.1236, 0.7946], ["O", 0.0367, 0.8845, 0.6809], ["Ta", 0.1082, 0.1515, 0.9055], ["O", 0.2414, 0.0311, 0.9482], ["O", 0.102, 0.1106, 0.4582], ["O", 0.2292, 0.5429, 0.5444], ["O", 0.4954, 0.4826, 0.9109], ["O", 0.8407, 0.2518, 0.6526], ["O", 0.3821, 0.882, 0.4449], ["O", 0.068, 0.2164, 0.9613], ["O", 0.6049, 0.5068, 0.6739], ["Lu", 0.383, 0.429, 0.5302], ["Ta", 0.2721, 0.6114, 0.6873], ["O", 0.2653, 0.0015, 0.6987], ["Ta", 0.1467, 0.5935, 0.7806], ["Ta", 0.4824, 0.5489, 0.7702], ["O", 0.4748, 0.2904, 0.9654], ["O", 0.3191, 0.5465, 0.7852], ["O", 0.4441, 0.1452, 0.9038]]}, "definitions": "The barrier for holes is the channel's valence edge less the insulator's, and that for electrons is the insulator's conduction edge less the channel's. By our own rule, the glass's valence edge passes over one filled level for every 20 anions, which in oxides usually puts it 0.2 to 0.7 eV under the highest, and with nitrogen can put it further. Its conduction edge passes over up to as many empty levels that are spread over fewer than ten atoms.", "run_times": ["r²SCAN and HSE06 on the channel's crystal in our DFT code (8 atoms): 40 s on 16 vCPUs (AMD EPYC).", "melt, quench and vibrations of the glass with PET-MAD, 5 runs (96 atoms): 981 to 3,598 s each on 4 vCPUs (AMD EPYC, Intel Xeon).", "r²SCAN relaxation of the glass in our DFT code, 5 runs (96 atoms): 207 to 606 s each on 16 vCPUs (AMD EPYC, Intel Xeon).", "levels of the glass in our DFT code, once with HSE06 and twice with dielectric-dependent PBE0, 5 runs (96 atoms): 291 to 704 s each on 16 vCPUs (AMD EPYC, Intel Xeon).", "melt and quench of the insulator on the channel with PET-MAD, 10 runs (219 atoms): 539 to 1,274 s each on 16 vCPUs (Intel Xeon).", "r²SCAN relaxation of the stack in our DFT code, 10 runs (219 atoms): 203 to 470 s each on 16 vCPUs (AMD EPYC, Intel Xeon).", "melt, quench and vibrations of the glass with PET-MAD, with no result as it passed its time limit: 14,404 s on 4 vCPUs (Intel Xeon)."]}